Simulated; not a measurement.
{"formula": "CeScI4", "space_group": "P2/m", "property": "magnetic ground state among collinear orders", "method": {"name": "r²SCAN+rVV10", "program": "dft", "known_error": "On compounds of Ce, Yb and the actinides in our tests, it told rightly whether a magnet has a net moment or is an antiferromagnet in 29 of 41, and gave moments to 30 of 43 that have no magnetic order. Its competing phases and elements may have used any of our builds. Put on one zero, their energies agreed within 0.13 meV per atom in nine of ten, but about one magnetic run in fifty ended in another state."}, "notes": ["The moments are spins alone, and a site's is that within a sphere whose radius is about 0.4 of its atom's shortest bond.", "The values with spin–orbit coupling rest on a further run, with no atom moved and the spins started along c. All the others leave it out. A small change in Ce's spin doesn't show that the coupling matters little.", "The polarisation is averaged over about 0.1 eV.", "r²SCAN leaves the 4f electron of trivalent Ce at the Fermi level, which can make an insulator a metal. A partly filled 4f shell has several states in r²SCAN, and a calculation can end in one that is up to 0.1 eV per atom above the lowest.", "Without a U, r²SCAN+rVV10 can turn an insulating oxide or halide with moments into a metal.", "r²SCAN+rVV10 can give a metal moments that are too large, or that the real one lacks, and can choose the wrong order.", "The moment on Ce is the spin alone, without the orbital moment, which opposes the spin and is usually larger."], "caution": "Some of these results are doubtful; see the notes after them.", "structure": {"cell": {"a": 7.562, "b": 4.129, "c": 7.167, "beta": 91.8}, "sites": [["Ce", "1a", 0, 0, 0], ["Sc", "1e", 0.5, 0.5, 0], ["I", "2m", 0.3545, 0, 0.2515], ["I", "2n", 0.1893, 0.5, 0.7262]], "relaxed_in": "r²SCAN+rVV10", "starting_structure": "a calculated one from the Alexandria database"}, "values": {"magnetic_order": "ferromagnetic", "kind_of_order_is_decided_in_this_method": false, "net_moment_μB_per_formula_unit": 2.97, "magnetisation_T": 0.15, "site_moments_μB": {"Ce": 1.49, "Sc": 0.69}, "spin_polarisation_at_fermi_level_percent": 76, "with_spin_orbit": {"sizes_of_spin_moments_μB": {"Ce": 1.47, "Sc": 0.68}, "net_spin_moment_μB_per_formula_unit": 2.92}, "without_it_on_the_same_k_points": {"sizes_of_spin_moments_μB": {"Ce": 1.43, "Sc": 0.66}, "net_spin_moment_μB_per_formula_unit": 2.83}, "list_of_orders": [{"order": "parallel spins", "energy_meV_per_magnetic_atom": 0}, {"order": "spins opposed in none of the Sc–Sc pairs at 4.12 Å, all at 7.17 Å and none of the Ce–Sc pairs at 4.31 Å", "energy_meV_per_magnetic_atom": 0.9}, {"order": "parallel spins with another filling of the orbitals", "energy_meV_per_magnetic_atom": 17.2}, {"order": "spins opposed in all of the Sc–Sc pairs at 4.12 Å, none at 7.17 Å and half of the Ce–Sc pairs at 4.31 Å (0.5 μB on Sc)", "energy_meV_per_magnetic_atom": 29}]}, "ground_state": {"method": "r²SCAN+rVV10", "program": "dft", "energy_above_hull_meV_per_atom": 62}, "notes_on_the_results": {"notes": ["By their coarse meshes of k-points, the list's energies can be several meV off.", "The magnetic order is undecided, since the lowest states are too close to rank with confidence. One of them has opposed spins and no net moment, and the values are for another.", "This is the lowest state found from 15 collinear starts. The list's distances and energies, per Ce or Sc atom, are from rougher runs with fewer k-points, on the structure relaxed from parallel spins. With the full k-points, and relaxed only where that promised a gain, the best other state lies 1.1 meV per Ce or Sc atom higher. The list leaves out further states, from +19.3 up.", "It isn't a half-metal: the minority spin has a gap of 2.98 eV, but the Fermi level lies 0.10 eV above it.", "Spin–orbit coupling takes the ground state's density of states at the Fermi level from 0.56 to 0.44 per eV per atom."]}}